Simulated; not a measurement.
{"formula": "LaAlO3", "space_group": "Cmcm", "property": "doping limits", "method": {"name": "r²SCAN supercells of the charged native defects, at one k-point, corrected for their size, and set against HSE06's band edges", "program": "VASP 6.6.1, with our DFT code for the band edges and the permittivity, and pydefect 0.10.1 for the correction", "known_error": "Where two crystals' limits differed by 0.75 eV or more, the one with the lower value had reached the higher measured carrier density in 26 of 26 p-type pairs, mostly against three oxides, and 36 of 47 n-type ones, and in wide gaps the limits can be too hopeful by 0.7 eV or more."}, "notes": ["The limits are from vacancies of La, Al and O; interstitial La, Al and O; the antisites O on La, O on Al, La on O and Al on O. Of the sites of O, only three were calculated. Net charges are in brackets, with any spin. With its electrons paired, each is taken at its usual charges, or, if it has none, at growing charges of both signs, up to one that is too great for it, and beyond 4 only as far as its ions' full charges lead. Unpaired electrons are tried where one of those states has a level for them. A listed state needn't be the defect's stable one anywhere in the gap, and at a high charge may include carriers that the host traps beside it. The supercell has 90 atoms, and its images lie 10.2 Å apart. There, at one mean-value k-point, away from Γ, VASP relaxed 133 defect structures with PBEsol, and then, with r²SCAN, each defect's best at each charge that it held. A relaxation stops, often at its first step in the second functional, once it is predicted to gain under 4 meV more in the first or 8 meV in the second, and that gain is counted. One that runs out of steps may have up to 50 meV left. The size correction (after Kumagai and Oba) uses a static permittivity of 10.8 to 15.0 by axis.", "A limit is the Fermi level at which the first of these native defects costs nothing, and says nothing of whether a dopant dissolves or is shallow.", "The remaining notes are on the crystal's structure and ground state.", "The gap in r²SCAN is typically 20 to 30% too narrow, by our tests."], "caution": "Some of these results are doubtful; see the notes after them.", "structure": {"cell": {"a": 12.304, "b": 7.095, "c": 10.177}, "sites": [["La", "4a", 0, 0, 0], ["La", "8e", 0.3292, 0, 0], ["Al", "4c", 0, 0.406, 0.25], ["Al", "8g", 0.1289, 0.7944, 0.25], ["O", "4c", 0, 0.9042, 0.25], ["O", "8f", 0, 0.3118, 0.0911], ["O", "8g", 0.1191, 0.5458, 0.25], ["O", "16h", 0.1773, 0.1565, 0.5936]], "relaxed_in": "r²SCAN", "starting_structure": "a calculated one from the Alexandria database"}, "values": {"host_band_gap_eV": 6.08, "p_type_limit_above_valence_band_eV": 1.24, "n_type_limit_below_conduction_band_eV": 0.15, "growth_for_these_limits": "the best for each doping", "are_only_lower_bounds": true}, "ground_state": {"method": "r²SCAN", "program": "our DFT code", "energy_above_hull_meV_per_atom": 50, "magnetic_order": "none"}, "notes_on_the_results": {"notes": ["Aligned by the mean electrostatic potential, HSE06's valence-band top lies 0.75 eV below r²SCAN's, and its conduction-band bottom 0.31 eV above r²SCAN's, whose gap is 5.02 eV with the supercell's settings. The chemical potentials are bounded by the crystal's competing phases, calculated in our DFT code with r²SCAN at 0 K, and by O₂ at 1000 K and 1 bar, with free energies from CODATA and the NIST-JANAF tables. Any lower form of its own formula is ignored.", "p-type limit: 1.24 eV, counted from the valence-band top into the gap. With the Fermi level there, interstitial Al (3+) and interstitial La (3+) cost nothing. This is in the growth that favours p-type doping most, with chemical potentials, counted from the elements at 0 K, of −7.90 eV for La, −6.63 eV for Al and −1.10 eV for O, in equilibrium with O₂ gas at 1000 K and 1 bar.", "In that growth, with the Fermi level at the valence-band top, the formation energies, in the order in which the donors would pin it, are −3.71 eV for interstitial Al (3+), −3.71 eV for interstitial La (3+), −3.32 eV for La on O (5+), −1.14 eV for the O vacancy (2+), −2.50 eV for Al on O (5+), −1.06 eV for La on O (4+, spin 1/2), −0.47 eV for Al on O (4+, spin 1/2), 1.36 eV for La on O (3+), 0.99 eV for interstitial Al (2+, spin 1/2), 1.50 eV for Al on O (3+), 1.31 eV for interstitial La (2+, spin 1/2), 1.55 eV for the O vacancy (+, spin 1/2), 5.79 eV for Al on O (2+, spin 1/2), 6.21 eV for La on O (2+, spin 1/2), 4.55 eV for O on Al (+), 7.30 eV for O on La (+, spin 1), 10.51 eV for Al on O (+) and 11.47 eV for La on O (+, spin 1). Interstitial Al (3+) has 4 O at 1.74 to 1.77 Å.", "n-type limit: 0.15 eV, counted from the conduction-band bottom into the gap. With the Fermi level there, the Al vacancy (3−) and interstitial O (2−) cost nothing. This is in the growth that favours n-type doping most, with chemical potentials, counted from the elements at 0 K, of −1.17 eV for La, −0.25 eV for Al and −5.47 eV for O, in equilibrium with solid LaAl₃ from the Materials Project.", "In that growth, with the Fermi level at the conduction-band bottom, the formation energies, in the order in which the acceptors would pin it, are −0.44 eV for the Al vacancy (3−), −0.29 eV for interstitial O (2−), 0.58 eV for O on Al (5−), 0.57 eV for the La vacancy (3−), 3.03 eV for Al on O (4−, spin 1/2), 3.21 eV for O on Al (4−, spin 1/2), 2.79 eV for Al on O (3−), 5.85 eV for La on O (4−, spin 3/2), 3.01 eV for Al on O (2−, spin 1/2), 5.43 eV for O on Al (3−), 3.65 eV for the Al vacancy (2−, spin 1/2), 5.50 eV for La on O (3−, spin 2), 9.32 eV for O on La (5−), 6.94 eV for O on La (3−), 4.96 eV for the La vacancy (2−, spin 1/2), 5.18 eV for La on O (2−, spin 1/2), 3.53 eV for Al on O (−), 9.18 eV for O on Al (2−, spin 1/2), 5.27 eV for La on O (−), 10.59 eV for O on La (2−, spin 1/2), 12.87 eV for O on Al (−) and 14.42 eV for O on La (−). Where a defect costs more at a greater charge, by these energies it never takes that charge with the Fermi level in the gap. Around the Al vacancy (3−), its 4 nearest O (at first 1.76 Å away) move about 0.4 Å outwards.", "HSE06 often falls short in a gap this wide. DD-RSH-CAM, a hybrid whose exact exchange follows the crystal's screening in r²SCAN, puts the band edges 7.8 eV apart, by our DFT code and without spin–orbit coupling. In oxides that is often 0.5 eV or more too wide. With its edges in place of HSE06's, the same defects would give a p-type limit of 2.45 eV and an n-type limit of 0.65 eV. In our tests on four oxides and nitrides, published n-type limits lay within about 0.2 eV of DD-RSH-CAM's, and three p-type ones between the two hybrids'.", "O on La (3+), O on La (2+), O on Al (3+) and O on Al (2+) are left out, since each doesn't hold that charge here, and takes electrons from the valence band or from distant atoms. O on La (4−) is left out, since it doesn't hold that charge here, and gives electrons to the conduction band or to distant atoms. Interstitial O (−) is left out, since it gave no energy, so a limit may in truth lie deeper in the gap. Whether a defect holds a charge was tested only in PBEsol or r²SCAN, so a state that is left out might be held with the Fermi level between r²SCAN's band edge and HSE06's. The n-type limit lies beyond r²SCAN's own band edge, so such a state could pin the Fermi level sooner. One of the runs for each of O on La (+, spin 1), O on La (−), O on La (5−), O on Al (5−) and O on Al (2−, spin 1/2) gave no usable energy, so a cheaper form may have been missed.", "The remaining notes are on the crystal's structure and ground state.", "The crystal lies 50 meV per atom above another structure of this formula, a measured one (COD 1521190) in space group R-3c."]}, "run_times": {"this_property": ["Our DFT code, r²SCAN single point (30 atoms, 24 k-points): 14 s on 4 vCPUs (AMD EPYC).", "Our DFT code, HSE06 single point with band energies (30 atoms, 18 k-points, bands at 1 k-point): 3.4 min on 16 vCPUs (AMD EPYC).", "Our DFT code, r²SCAN single point with band energies (30 atoms, 48 k-points, bands at 4 k-points): 19 s on 4 vCPUs (AMD EPYC).", "Our DFT code, r²SCAN DFPT Γ-point phonons, permittivity and Born charges with their ground state (30 atoms, 24 k-points, further k-points of its own for the field's response): 66 s on 16 vCPUs (AMD EPYC).", "pydefect, finite-size charge corrections, 170 runs: 2 to 4 s each on 4 vCPUs, summing to 7.0 min.", "Our DFT code, r²SCAN DFPT permittivity and Born charges with their ground state (30 atoms, 24 k-points, further k-points of its own for the field's response): 21 s on 16 vCPUs (AMD EPYC).", "Our DFT code, RPA@r²SCAN dielectric matrix at one q-point with its ground state (30 atoms, 3 k-points, 1,853 empty bands, 150 eV screening cutoff): 52 s on 16 vCPUs (AMD EPYC).", "Our DFT code, DD-RSH-CAM single point (30 atoms, 18 k-points): 87 s on 16 vCPUs (AMD EPYC).", "Our DFT code, DD-RSH-CAM's screened stand-in single point with band energies (30 atoms, 18 k-points, bands at 1 k-point): 93 s on 16 vCPUs (AMD EPYC).", "Its runs, timed or not, include those on the perfect crystal, and any on an element, but not those behind its hull of competing phases."]}}